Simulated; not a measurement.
{"formula": "Al2SbAs", "space_group": "I-42d", "property": "surface energy and band edges", "of": {"face": "(1 1 0)", "termination": "Al, with SbAs at 0.11 Å beneath it as cut"}, "method": {"name": "r²SCAN+rVV10 on a slab, with HSE06 for the band edges that are marked so", "program": "dft", "known_error": "In our tests on ten faces, ionisation energies were on average 0.4 eV off in HSE06 and 0.8 in r²SCAN, and up to 1.1 and 1.7 too low (MgO), and seven faces' affinities 0.3 and 0.4 eV off on average, and up to 0.9 and 1.2; the surface energy is untested."}, "notes": ["The band edges are the crystal's own, and leave out the face's states in the gap.", "The cut breaks 4.1 Al–As (2.47 Å) and 4.1 Al–Sb (2.65 Å) bonds per nm², for the two new faces together.", "The slab is bare and stoichiometric. A learned potential (PET-OMat) chose its cut and starting positions, from which r²SCAN+rVV10 relaxed it, with its middle held. A reconstruction may have been missed.", "The remaining notes are on the crystal's structure and ground state.", "The gap in r²SCAN+rVV10 is typically 20 to 30% too narrow, by our tests.", "With spin–orbit coupling a gap in r²SCAN+rVV10 is usually too narrow, so it needn't be nearer the real one than the gap without."], "values": {"surface_energy_J_per_m2": 0.85, "ionisation_energy_eV": 5.29, "electron_affinity_eV": 3.78, "ionisation_energy_hse06_eV": 5.45, "electron_affinity_hse06_eV": 3.62, "gap_at_face_eV": 1.05, "empty_surface_states_below_conduction_bottom_eV": 0.46, "tensile_surface_stress_averaged_over_directions_N_per_m": 0.6, "outer_atoms_move_out_from_slab_middle_A": {"Al": -0.55}}, "structure": {"cell": {"a": 5.914, "c": 11.784}, "sites": [["Al", "8d", 0.2763, 0.25, 0.125], ["Sb", "4a", 0, 0, 0], ["As", "4b", 0, 0, 0.5]], "relaxed_in": "r²SCAN+rVV10", "starting_structure": "a calculated one from the Alexandria database", "slab": {"atoms": 40, "thickness_A": 20.9, "surface_cell": {"a": 7.23, "b": 7.23, "gamma": 109.3}}}, "ground_state": {"method": "r²SCAN+rVV10", "program": "dft", "energy_above_hull_meV_per_atom": 18, "magnetic_order": "none"}, "notes_on_the_results": {"notes": ["The values leave out spin–orbit coupling, which takes the crystal's gap from 1.52 to 1.38 eV, and can move both band edges."]}, "run_times": {"this_property": ["The learned potential PET-OMat, first guess at the structure, which DFT may not use (8 atoms): 15 s on 4 vCPUs (Intel Xeon).", "The learned potential PET-OMat, screening and relaxations of candidate slabs, 4 runs (at most 128 atoms): from 44 s (1 face) to 3.5 min (13 faces) on 16 vCPUs (Intel Xeon), summing to 6.1 min.", "r²SCAN+rVV10 relaxation in a fixed cell, 10 runs (cell with vacuum): from 15 s (24 atoms, 9 k-points, 4 steps) to 95 s (64 atoms, 8 k-points, 8 steps) on 16 vCPUs (AMD EPYC), summing to 8.9 min.", "r²SCAN+rVV10 single point, 8 runs: from 9 s (8 atoms, 54 k-points) to 37 s (24 atoms, 9 k-points, cell with vacuum) on 4 vCPUs (AMD EPYC), summing to 2.7 min.", "r²SCAN+rVV10 single point, 20 runs: from 13 s (24 atoms, 16 k-points, cell with vacuum) to 4.5 min (64 atoms, 50 k-points, cell with vacuum) on 16 vCPUs (AMD EPYC), summing to 20 min.", "r²SCAN+rVV10 single point with band energies, 5 runs (cell with vacuum): from 38 s (40 atoms, 9 k-points, bands at 20 k-points) to 2.4 min (64 atoms, 15 k-points, bands at 22 k-points) on 16 vCPUs (AMD EPYC), summing to 8.1 min.", "r²SCAN+rVV10 single point with band energies, 2 runs (8 atoms, bands at 1 k-point): 6 s (32 k-points) and 7 s (75 k-points) on 4 vCPUs (AMD EPYC).", "HSE06 single point with band energies (8 atoms, 75 k-points, bands at 2 k-points): 28 s on 16 vCPUs (AMD EPYC).", "HSE06 single point, 5 runs (cell with vacuum): from 2.3 min (24 atoms, 4 k-points) to 88 min (48 atoms, 6 k-points) on 16 vCPUs (AMD EPYC), summing to 2.7 h.", "Together these used 56 vCPU-hours.", "These runs were for 6 cuts of its faces together."]}}